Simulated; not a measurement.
{"formula": "K8SrTe6", "space_group": "I-42m", "property": "plasma frequency and Fermi velocity", "method": {"name": "r²SCAN+rVV10", "program": "The DFT code and BoltzTraP2 26.3.1", "known_error": "In our tests on 28 metals, its plasma frequencies missed the measured ones by 13% in the median and were mostly too high, most of all in the magnets Fe and FeSn, at 1.7 and 2.6 times the measured."}, "notes": ["BoltzTraP2 interpolated the bands from 15378 irreducible k-points. The sums over the Fermi surface are at 300 K, without spin–orbit coupling. The plasma frequency is Drude's, unscreened. All electrons are taken to have one mean free path λ, which isn't calculated. Correlations that make electrons heavier are left out."], "caution": "Some of these results are doubtful; see the notes after them.", "structure": {"cell": {"a": 13.549, "c": 6.093}, "sites": [["K", "16j", 0.089, 0.2759, 0.2628], ["Sr", "2a", 0, 0, 0], ["Te", "4c", 0, 0.5, 0], ["Te", "8i", 0.152, 0.152, 0.766]], "relaxed_in": "r²SCAN+rVV10", "starting_structure": "a calculated one from the Materials Project"}, "values": {"plasma_frequency_eV": 2.23, "rms_fermi_velocity_1e5_m_per_s": 4.21, "resistivity_times_mean_free_path_1e-16_ohm_m2": 112, "lowest_plasma_frequency_eV": 0.34, "highest_plasma_frequency_eV": 3.83, "resistivity_times_mean_free_path_along_best_axis_1e-16_ohm_m2": 48.1, "resistivity_times_mean_free_path_along_worst_axis_1e-16_ohm_m2": 335}, "ground_state": {"method": "r²SCAN+rVV10", "program": "dft", "energy_above_hull_meV_per_atom": 17, "magnetic_order": "none"}, "notes_on_the_results": {"notes": ["The plasma frequency is 0.34 eV in the ab plane and 3.83 along c, with a root mean square of 2.23. On their own k-mesh, these sums have 0.40 states per eV and atom at the Fermi level.", "The resistivity times λ is 335 × 10⁻¹⁶ Ω m² in the ab plane and 48.1 along c, with a harmonic mean of 112.", "Its free electrons move almost only along one direction. Such a metal often opens a gap by a Peierls distortion, which needs a larger cell or less symmetry than the relaxation allows.", "The remaining notes are on the crystal's structure and ground state.", "Spin–orbit coupling takes the ground state's density of states at the Fermi level from 0.26 to 0.11 per eV per atom."]}, "run_times": {"this_property": ["r²SCAN+rVV10 single point with band energies, 24 runs (15 atoms, 45 k-points): from 17 s (bands at 26 k-points) to 8.6 min (bands at 1,922 k-points) on 16 vCPUs, summing to 89 min.", "BoltzTraP2, band interpolation and Boltzmann transport, 6 runs (15 atoms, 8 bands): from 3 s (26 irreducible k-points) to 30 s (1,851 irreducible k-points) on 4 vCPUs (Intel Xeon), summing to 58 s.", "BoltzTraP2, band interpolation and Boltzmann transport, 2 runs (15 atoms, 8 bands): 2.2 min (5,280 irreducible k-points) and 21 min (15,378 irreducible k-points) on 32 vCPUs.", "Together these used 36 vCPU-hours."]}}